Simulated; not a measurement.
{"formula": "C36H30N4", "space_group": "P-1", "property": "band gap", "method": {"name": "HSE06, without phonons or spin–orbit coupling, but for the values that name the coupling", "program": "dft", "known_error": ""}, "notes": ["HSE06's band edges were sought on its k-mesh, at points where the ground state's bands lie at or near their edges, and where its own levels pointed to a narrower gap. So a place that symmetry doesn't fix is usually taken from those bands, and is only rough.", "Coordinates of k are in the reciprocal axes of the conventional cell."], "structure": {"cell": {"a": 6.779, "b": 9.393, "c": 10.614, "alpha": 96.45, "beta": 97.2, "gamma": 94.26}, "sites": [["C", "2i", -0.0071, 0.2006, 0.0557], ["C", "2i", 0.0216, 0.4406, 0.616], ["C", "2i", 0.071, 0.6445, 0.4994], ["C", "2i", 0.0901, 0.5798, 0.6157], ["C", "2i", 0.123, 0.8535, 0.3846], ["C", "2i", 0.1416, 0.7875, 0.4984], ["C", "2i", 0.2101, 0.2617, 0.0575], ["C", "2i", 0.2164, 0.3594, 0.9521], ["C", "2i", 0.2376, 0.8746, 0.6096], ["C", "2i", 0.2901, 0.3395, 0.1899], ["C", "2i", 0.2989, 0.2606, 0.2945], ["C", "2i", 0.3403, 0.138, 0.0275], ["C", "2i", 0.3592, 0.4846, 0.2117], ["C", "2i", 0.3804, 0.3219, 0.4179], ["C", "2i", 0.3937, 0.241, 0.5243], ["C", "2i", 0.4444, 0.5511, 0.3337], ["C", "2i", 0.4564, 0.4686, 0.4382], ["C", "2i", 0.4772, 0.3017, 0.6438], ["H", "2i", 0.0205, 0.874, 0.8734], ["H", "2i", 0.0367, 0.3921, 0.7041], ["H", "2i", 0.0638, 0.857, 0.0385], ["H", "2i", 0.1023, 0.7126, 0.9247], ["H", "2i", 0.1613, 0.6436, 0.7033], ["H", "2i", 0.1186, 0.4463, 0.9625], ["H", "2i", 0.1666, 0.294, 0.8604], ["H", "2i", 0.2444, 0.1477, 0.2803], ["H", "2i", 0.2878, 0.0813, 0.9323], ["H", "2i", 0.3377, 0.0608, 0.0968], ["H", "2i", 0.3364, 0.1286, 0.5083], ["H", "2i", 0.3672, 0.4074, 0.9492], ["H", "2i", 0.3498, 0.5501, 0.1337], ["H", "2i", 0.496, 0.1796, 0.0295], ["H", "2i", 0.486, 0.2373, 0.7228], ["N", "2i", 0.1083, 0.9081, 0.2916], ["N", "2i", 0.3193, 0.9474, 0.6992]], "relaxed_in": "r²SCAN+rVV10", "starting_structure": "a measured one from the Crystallography Open Database"}, "values": {"band_gap_eV": 1.03, "gap_type": "indirect, but nearly direct", "valence_top_at": "zone-boundary point k = (−0.5, 0.5, 0.5)", "conduction_bottom_at": "Γ", "least_direct_gap_eV": 1.06, "least_direct_gap_at": "near k = (−0.3, 0.05, 0.11)", "band_gap_with_spin_orbit_eV": 1.03}, "ground_state": {"method": "r²SCAN+rVV10", "program": "dft", "energy_above_hull_meV_per_atom": 197, "band_gap_eV": 0.69, "magnetic_order": "none"}, "notes_on_the_results": {"notes": ["Spin–orbit coupling doesn't change the gap in r²SCAN on this structure, and so is taken not to change HSE06's.", "The remaining notes are on the crystal's structure and ground state.", "Its volume ends 8% smaller than in the measured structure from which it began. The calculation leaves out thermal and zero-point expansion."]}, "run_times": {"this_property": ["HSE06 single point with band energies (70 atoms, 20 k-points, bands at 8 k-points): 57 s on 32 vCPUs (Intel Xeon).", "r²SCAN single point, 2 runs (70 atoms): 11 s (60 k-points) and 18 s (18 k-points) on 16 vCPUs.", "r²SCAN single point with band energies, 3 runs (70 atoms, 40 k-points): from 15 s (bands at 61 k-points) to 22 s (bands at 15 k-points) on 16 vCPUs, summing to 58 s.", "r²SCAN+SOC single point with band energies (70 atoms, 24 k-points, with a search for the band edges over many further k-points): 58 s on 16 vCPUs (Intel Xeon).", "Together these used 69 vCPU-minutes.", "Of these, the runs added for a study of the band edges with spin–orbit coupling (methods run: r²SCAN, r²SCAN+SOC) used 39 vCPU-minutes.", "A calculation may also rest on runs that weren't added for it."]}}